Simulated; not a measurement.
{"formula": "Ni5SiSe2", "space_group": "I4/mmm", "property": "relaxed structure and formation energy", "method": {"name": "r²SCAN+rVV10", "program": "dft", "known_error": "On layered crystals in our tests, it missed measured formation enthalpies by 0.08 eV per atom and volumes by 1.9% on average. Its competing phases and elements may have used any of our builds. Put on one zero, their energies agreed within 0.13 meV per atom in nine of ten, but about one magnetic run in fifty ended in another state."}, "notes": ["A learned potential took the relaxation's first steps, and DFT finished it. No distortion of lower symmetry was looked for, except any that an order of spins or orbitals brings, so the crystal may be unstable against one.", "The hull is built from a list of measured and predicted phases of these elements, in the same method. Most of those were relaxed by a learned potential and then loosely by DFT, which in a few left the potential's cell as it was.", "In our tests the cohesive energies of 22 transition metals missed by 0.4 eV per atom on average, and a compound carries its elements' errors in proportion.", "The states at the Fermi level are averaged over about 0.1 eV.", "A label such as Ni1 counts that element's sites, in the structure's order.", "The formation energy is relative to ferromagnetic fcc Ni, diamond Si and trigonal Se.", "Our list of phases has no other structure of this formula, so none was compared."], "caution": "Some of these results are doubtful; see the notes after them.", "values": {"formation_energy_eV_per_atom": -0.424, "energy_above_hull_meV_per_atom": 0, "cohesive_energy_eV_per_atom": 4.77, "band_gap_eV": 0.0, "states_at_fermi_level_per_eV_per_atom": 0.42, "unenhanced_sommerfeld_coefficient_mJ_per_K2_per_mol_of_atoms": 1.0, "density_g_per_cm3": 7.13, "volume_Å3_per_atom": 13.95, "magnetic_order": "antiferromagnetic", "kind_of_order_is_decided_in_this_method": false, "net_moment_μB_per_formula_unit": 0.0, "dimensions_of_bonding": 2, "is_polar": false, "nearest_neighbours_Å": {"Ni–Se": 2.32, "Ni–Ni": 2.43, "Ni–Si": 2.43}, "neighbours": {"Ni1": "8 Ni at 2.43 Å and 4 Si at 2.50 Å [cuboctahedron]", "Ni2": "2 Se at 2.32 Å, 6 Ni (2 at 2.43 and 4 at 2.50 Å) and 2 Si at 2.43 Å", "Si": "12 Ni (8 at 2.43 and 4 at 2.50 Å) [cuboctahedron]", "Se": "4 Ni at 2.32 Å"}, "shortest_distances_of_other_pairs_Å": {"Si–Si": 3.54}, "lowest_mixture_of_other_formulas": [{"formula": "NiSe", "space_group": "P6_3/mmc", "share_of_atoms": 0.5, "formation_energy_eV_per_atom": -0.36, "structure_is_from": "the Materials Project"}, {"formula": "Ni3Si", "space_group": "Pm-3m", "share_of_atoms": 0.5, "formation_energy_eV_per_atom": -0.45, "structure_is_from": "the Materials Project"}], "energy_above_that_mixture_meV_per_atom": -19}, "structure": {"cell": {"a": 3.54, "c": 17.82}, "sites": [["Ni", "2a", 0, 0, 0], ["Ni", "8g", 0, 0.5, 0.0935], ["Si", "2b", 0, 0, 0.5], ["Se", "4e", 0, 0, 0.1777]], "relaxed_in": "r²SCAN+rVV10", "before_relaxation": {"source": "a guess, made by putting other elements into another crystal's structure, and relaxing or resizing it with learned potentials", "space_group": "I4/mmm", "cell": {"a": 3.564, "c": 18.186}, "sites": [["Ni", "2a", 0, 0, 0], ["Ni", "8g", 0, 0.5, 0.0913], ["Si", "2b", 0, 0, 0.5], ["Se", "4e", 0, 0, 0.1732]]}}, "notes_on_the_results": {"notes": ["The strongest bonds, judged by their lengths, form layers, and the shortest contact between those is Se–Se at 3.59 Å.", "The relaxed crystal is itself among the listed phases, one built by analogy with a form of Ni₅GeSe₂.", "The magnetic order is undecided, since the lowest states are too close to rank with confidence. Only some starts reach its moments, and DFT often gives such a metal moments that the real one lacks, so this one's may not be real."]}, "run_times": {"relaxation_and_ground_state": ["The learned potential PET-OMat, first guess at the structure, which DFT may not use (8 atoms): 10 s on 4 vCPUs (AMD EPYC).", "r²SCAN+rVV10 single point, 9 runs (8 atoms): from 7 s (100 k-points, spin-polarised) to 25 s (288 k-points, spin-polarised, light settings) on 4 vCPUs (AMD EPYC), summing to 2.2 min.", "r²SCAN+rVV10 single point, 8 runs (16 atoms, 144 k-points, spin-polarised, light settings): 9 to 15 s each on 16 vCPUs (AMD EPYC), summing to 99 s.", "r²SCAN+rVV10 relaxation, 4 runs (8 atoms): from 13 s (800 k-points, 4 steps) to 37 s (800 k-points, spin-polarised, 6 steps) on 16 vCPUs (AMD EPYC), summing to 91 s.", "r²SCAN+rVV10 single point with band energies (8 atoms, 800 k-points, bands at 198 k-points, spin-polarised): 27 s on 16 vCPUs (AMD EPYC).", "Together these used 67 vCPU-minutes."]}}